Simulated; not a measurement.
{"formula": "CaIrIn4", "space_group": "Cmcm", "property": "optical response and colour of a metal", "method": {"name": "r²SCAN", "program": "dft", "known_error": "In our tests on 21 metals, its reflectance near 633 nm missed the measured one by 4 percentage points in the median, but by 19 to 28 in copper, TiN and AuAl₂, and in an earlier test by 38 in VN."}, "notes": ["The spectrum is that of independent particles, without local fields or spin–orbit coupling. The free electrons' damping isn't calculated, but taken as 0.1 eV. The transitions between bands are smeared by 0.1 eV, and their lifetimes, which would smooth peaks and dips, are left out.", "A reflectance is a flat surface's at normal incidence, and the colour is that of its mirror reflection in daylight. They and ε are means over polarisations. The film is free-standing and has that mean ε, and the sunlight is AM1.5G. The sphere is far smaller than the wavelength, and a value for a range is a mean over photon energy.", "The lowest plasmon is taken as the first energy at which ε₁ rises through zero with an ε₂ under 2, or under 5 if that zero is sharp. The strongest peak of energy loss can lie far higher. Over 8 eV ε₁ often grazes zero, so the plasmon can be many eV wide, and another zero could have counted. Its energy hasn't been tested against measurement."], "caution": "The crystal's structure or ground state is in some doubt; see the notes after the results.", "structure": {"cell": {"a": 4.44, "b": 16.774, "c": 7.53}, "sites": [["Ca", "4c", 0, 0.3692, 0.25], ["Ir", "4c", 0, 0.7261, 0.25], ["In", "4a", 0, 0, 0], ["In", "4c", 0, 0.5663, 0.25], ["In", "8f", 0, 0.1842, 0.0478]], "relaxed_in": "r²SCAN", "starting_structure": "a calculated one from the Alexandria database"}, "values": {"unscreened_plasma_energy_of_free_electrons_eV": 4.61, "least_unscreened_plasma_energy_over_polarisations_eV": 3.87, "polarisation_of_plasmon_and_onset": "along a", "lowest_plasmon_eV": 12.12, "interband_onset_eV": null, "reflectance_percent": {"450 nm": 58, "550 nm": 61, "633 nm": 61, "650 nm": 62}, "permittivity_at_633_nm": {"ε1": -5.6, "ε2": 19}, "interband_ε2": {"0.5 eV": 98, "0.75 eV": 56, "1 eV": 37, "1.25 eV": 28, "1.5 eV": 24, "2 eV": 19, "3 eV": 11, "5 eV": 5.9}, "plasmonic_quality_−ε1/ε2_at_633_nm": 0.3, "colour_CIELAB": {"L*": 82, "a*": 0, "b*": 2, "C*": 2}, "sunlight_absorbed_by_an_opaque_piece_percent": 34, "daylight_through_a_10_nm_film_percent": 24, "width_of_hyperbolic_range_eV": 0.0, "absorption_of_a_small_sphere_in_water_um2_per_um3": {"400 to 700 nm": 17, "700 to 1350 nm": 4.8}, "mean_interband_ε2_from_800_to_2500_nm": 44}, "ground_state": {"method": "r²SCAN", "program": "dft", "energy_above_hull_meV_per_atom": 24, "magnetic_order": "none"}, "notes_on_the_results": {"notes": ["The free electrons' plasma energy is 4.61 eV (5.6 along a, 3.9 along b and 4.2 along c). The plasmon is given for light polarised along a, where the crystal conducts best. With the transitions between bands, the lowest plasmon lies at 12.12 eV, where that polarisation's ε₁ rises through zero and ε₂, with the free electrons' part, is 0.60.", "For light polarised along a, the ε₂ of the transitions between bands is already over 1 at 0.3 eV, the lowest energy that is looked at, so no onset is given. A clear window, in which it stays under 1 just above the plasmon, is looked for only where the plasmon lies under 5 eV.", "At 633 nm, by axis, ε is −11 + 14i along a, 5.1 + 21i along b and −11 + 21i along c. Depending on the polarisation, it reflects 67% along a, 52% along b and 66% along c, a contrast of 15 points.", "The absorption of a small sphere of it in water has no strong, clear peak between 0.5 and 5 eV, but rises to 88 μm² per μm³ by 5 eV. The sphere's plasmon needs ε₁ near −3.5 and a small ε₂.", "From 1.70 eV to 2.16 eV, ε₁ is negative for one polarisation and positive for another. But to count as hyperbolic it has to be larger in size than ε₂ in both, and no such range is 0.05 eV wide. Within that stretch it comes nearest at 1.92 eV, where ε is −12 + 14i along a, 4.9 + 20i along b and −11 + 21i along c.", "The remaining notes are on the crystal's structure and ground state.", "The crystal lies 24 meV per atom above another structure of this formula, one from the Materials Project in space group Pmma."]}, "run_times": {"this_property": ["r²SCAN single point with independent-particle optics (12 atoms, 240 k-points, 120-point k-mesh for the optics, 181 bands, k·p interpolation between the k-points): 89 s on 4 vCPUs (AMD EPYC)."]}}